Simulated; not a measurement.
{"formula": "BaCrO4", "space_group": "Pnma", "property": "the elastic constants, and the bulk, shear and Young's moduli, in a hybrid", "method": {"name": "small strains in a hybrid, starting from the crystal as relaxed in r²SCAN0", "program": "dft", "run_in": "r²SCAN0", "as_run": ["The DFT code strained the relaxed crystal in r²SCAN0. Its stresses are corrected for a coarse k-mesh by runs of r²SCAN."], "in_general": "The crystal is strained slightly along each independent direction, in the hybrid that relaxed it and its own magnetic order. Each cell's atoms are relaxed on a coarse k-mesh, and r²SCAN's change of stress on a fine one corrects for that, except in a magnetic or correlated insulator, or where a strain nearly closes r²SCAN's gap. The moduli are Hill's means at 0 K. The DFT code relaxes the crystal and each strained cell's atoms, and gives the stresses. Our own scripts combine them and fit the constants."}, "notes": ["The DFT code strained the relaxed crystal in r²SCAN0. Its stresses are corrected for a coarse k-mesh by runs of r²SCAN."], "caution": "Some of these results are doubtful; see the notes after them.", "structure": {"cell": {"a": 9.052, "b": 5.518, "c": 7.304}, "sites": [["Ba", "4c", 0.1834, 0.25, 0.1558], ["Cr", "4c", 0.0585, 0.25, 0.6933], ["O", "4c", 0.1821, 0.25, 0.5348], ["O", "4c", 0.393, 0.25, 0.8865], ["O", "8d", 0.0816, 0.0115, 0.8206]], "relaxed_in": "r²SCAN0", "starting_structure": "a calculated one from the Materials Project"}, "values": {"bulk_modulus_in_GPa": 56, "shear_modulus_in_GPa": 15, "Young's_modulus_in_GPa": 43}, "notes_on_the_results": {"notes": ["Elastic constants in GPa (atoms relaxed under strains of about 1%, x along a and y in the plane of a and b): C₁₁ = 94.7, C₁₂ = 49.5, C₁₃ = 40.0, C₂₂ = 76.1, C₂₃ = 27.0, C₃₃ = 111, C₄₄ = 2.8, C₅₅ = 30.5, C₆₆ = 19.5.", "A polycrystal, by Hill's mean: bulk modulus 56.3 GPa, shear modulus 15.5 GPa, Young's modulus 42.6 GPa, Poisson's ratio 0.37. The crystal is so anisotropic that the mean is only a rough guide, since Reuss's and Voigt's bounds put the shear modulus between 9.4 and 21.6 GPa.", "Held at the hybrid's lattice and not its own, and with its atoms relaxed, r²SCAN gives a bulk modulus of 58.3 GPa and a shear modulus of 15.7 GPa."]}, "run_times": {"this_calculation": ["r²SCAN relaxation in a fixed cell for the elastic constants, 7 runs (24 atoms, 48 k-points): from 41 s (8 steps) to 67 s (7 steps) on 16 vCPUs, summing to 6.3 min.", "r²SCAN0 relaxation in a fixed cell for the elastic constants, 6 runs (24 atoms, 12 k-points): from 3.3 min (5 steps) to 10 min (6 steps) on 16 vCPUs, summing to 31 min.", "r²SCAN single point for the elastic constants, 12 runs (24 atoms): from 7 s (12 k-points) to 31 s (48 k-points) on 4 vCPUs, summing to 3.4 min.", "Together these used 10 vCPU-hours."]}}